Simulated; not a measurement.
{"step": "SiCH3* → CH3* + Si*", "face": "Ni(111)", "about": "Part of a network of reactions for the thermal atomic layer deposition of Ni on itself. The slab was cut from the crystal at rev-vdW-DF2's lattice (a = 3.497 Å), and is 6.1 Å thick, with its lowest 50% of atoms held. It's a magnet in rev-vdW-DF2, with up to 0.7 μB on an atom, and the learned potentials that proposed its structures take no spin. In rev-vdW-DF2's tests of this slab with Cl, CO and an adatom, a finer k-mesh than the energies' moved an energy of adsorption by up to 0.01 eV (0.8%), a wider cell (where the site was the same) by 0.007 eV (0.4%), and more held layers by 0.01 eV (0.6%), where the percentages are of those energies' mean size. r²SCAN+rVV10 makes the clean slab a stronger magnet than rev-vdW-DF2 does (0.81 μB an atom against 0.65), and can stand apart on it: counted from CH₄ and H₂, it puts a C atom 0.48 eV higher, against at most 0.13 on the pure metals without spin.", "method": "Plane-wave PAW DFT in our DFT code. rev-vdW-DF2 made the structures and vibrations, from starts that learned potentials proposed, and r²SCAN+rVV10, optB88-vdW and RPBE are single points on those structures. optB88-vdW is close kin to rev-vdW-DF2, so their agreement shows little, and RPBE has no dispersion, so it binds large fragments too weakly. A star marks what is adsorbed. Each fragment is alone in its cell on a clean face, where a film that grows is crowded and rough. Energies are electronic, with no zero-point energy unless they say so. The slab is Ni64, with its lowest 32 atoms held, in a cell of 0.85 nm² by 22.5 Å, with a dipole correction. Its k-mesh is 2×2 shifted for structures and 3×3 shifted for energies, which are extrapolated from a Gaussian smearing of 0.2 eV. Each energy had a search for lower electronic states. rev-vdW-DF2's also tested for a magnet, and the other methods have spin only where it found one. Wavenumbers are with the slab held still, so by the reduced mass the stretch of a bond to one of its atoms is too low, by up to about half where that atom is much the lighter. Reactants and products are each at their lowest found, and apart, from runs that aren't among those timed here. Atoms count as bonded within 1.22 times the sum of their covalent radii plus 0.1 Å, and hollows of different stacking aren't told apart.", "search": "The learned potential PET-MAD began 18 scans and 40 guesses with the bonds half made, and refined the lowest, which it also tried at 24 other places. Another learned potential climbed from 32 copies of the lowest tops. DFT tried 4 of the lowest paths, and a lower one may exist. Moves between sites and conformers are taken to be faster than the step. One calculator jumped between all these structures, which is the likely cause of any warning on its trajectory's energy.", "known_errors": ["Against 15 barriers of small molecules on Ru, Rh, Ir and NiAl, derived from measurements (three are those of functionals that match molecular beams, one of them RPBE), the mean absolute error was 0.41 eV (46% of the mean size) in rev-vdW-DF2, 0.50 (55%) in r²SCAN+rVV10, 0.35 (39%) in optB88-vdW and 0.16 (18%) in RPBE. On average rev-vdW-DF2 put the 7 from the gas 0.56 eV (77%) too low, the 5 splittings on the surface 0.29 eV (31%) too low and the 3 recombinations 0.28 eV (22%) too high. In rev-vdW-DF2, 29 differences between them of over 0.2 eV (0.87 on average) were 58% off, and 86% had the right sign. So rev-vdW-DF2 missed our pass mark (0.2 eV and 25%, with differences under 50% off and 85% right in sign). RPBE met it. Trends between faces are barely tested. No measured case had a halogen, a precursor or a large ligand, or was on Mo or a silicide.", "A random 162 steps were searched again on PET-MAD alone, about three times as hard and from another seed. In rev-vdW-DF2 its top was over 0.1 eV lower (about 14% of a typical barrier) in 24, and that much higher in 11. Only 10 of the lower ones were converged saddles that lead to the products, and those were at most 0.5 eV lower.", "As a test of the program alone, VASP made r²SCAN+rVV10 single points on the same structures for 1099 steps of smaller fragments without spin. Its barriers differed from our DFT code's by a mean 0.004 eV (0.6% of their mean size), and by at most 0.03."], "outcome": "The top is a saddle that was converged on DFT's forces, with a negative curvature along its mode. DFT relaxations from its two sides gave the structures before and after it. Those could stop at 0.05 eV/Å, so either may be a shelf and no true minimum.", "top_above_the_reactants_eV": {"rev-vdW-DF2": 1.38, "r²SCAN+rVV10": 1.46, "optB88-vdW": 1.39, "RPBE": 1.63, "range": "0.25 eV, 17% of their mean size (0.08 eV without RPBE)"}, "reaction_energy_eV": {"rev-vdW-DF2": 0.62, "r²SCAN+rVV10": 0.6, "optB88-vdW": 0.67, "RPBE": 1.01, "range": "0.41 eV, 57% of their mean size (0.07 eV without RPBE)", "signs": "agree"}, "rates": {"about": "By transition-state theory, at kT/h over the highest in free energy of the top and the two sides, with no tunnelling, diffusion or count of equivalent paths. Where two fragments meet, a constant is per site, and is to be multiplied by both coverages. The adsorbate's atoms vibrate harmonically on a rigid slab, with imaginary modes and those under 50 cm⁻¹ raised to that, which understates the entropy of what is loosely bound.", "°C": [200, 300, 400], "forward": {"rev-vdW-DF2_zero_point_change_to_the_top_eV": -0.07, "rev-vdW-DF2_prefactor_over_the_top_at_300_°C_per_s": "3.7e+12", "log10_rate_constant_per_s": {"rev-vdW-DF2": [-1.4, 1.1, 2.8], "r²SCAN+rVV10": [-2.3, 0.3, 2.2], "optB88-vdW": [-1.5, 1.0, 2.8], "RPBE": [-4.1, -1.1, 1.0], "range": [2.7, 2.2, 1.8], "range_without_RPBE": [0.9, 0.8, 0.6]}}, "backward": {"rev-vdW-DF2_zero_point_change_to_the_top_eV": 0.0, "rev-vdW-DF2_prefactor_over_the_top_at_300_°C_per_s": "3.7e+13", "log10_rate_constant_per_s": {"rev-vdW-DF2": [5.4, 6.8, 7.9], "r²SCAN+rVV10": [4.3, 6.0, 7.2], "optB88-vdW": [5.9, 7.3, 8.3], "RPBE": [7.0, 8.2, 9.0], "range": [2.7, 2.2, 1.8], "range_without_RPBE": [1.6, 1.3, 1.1]}}}, "in_rev-vdW-DF2": {"apart": {"SiCH3*": "Si to 3 Ni", "CH3*": "C to 3 Ni", "Si*": "Si to 3 Ni"}, "along_the_path": {"before": {"eV_against_the_top_on_the_structures_mesh": -1.38, "parting_C1–Si5_Å": 1.87, "bonded": "Si to 3 Ni"}, "top": {"eV_against_the_top_on_the_structures_mesh": 0.0, "parting_C1–Si5_Å": 2.34, "bonded": "C to 1 Ni; Si to 3 Ni"}, "after": {"eV_against_the_top_on_the_structures_mesh": -0.76, "parting_C1–Si5_Å": 4.35, "bonded": "C to 3 Ni; Si to 3 Ni"}}, "at_the_top": {"bonds_to_the_slab_Å": {"C1–Ni(s)": [2.06], "Si5–Ni(s)": [2.2, 2.2, 2.3]}, "own_bonds_Å": {"C1–H2": 1.12, "C1–H3": 1.1, "C1–H4": 1.1, "C1–Si5": 2.34}, "bader_charge_e": 0.38, "bader_charges_e": {"C1": -0.36, "H2": 0.03, "H3": 0.03, "H4": 0.03, "Si5": 0.66}, "work_function_eV": {"clean": 5.33, "with_it": 4.9}, "d_band_centre_of_the_bonded_atoms_when_clean_eV": -1.46, "moment_of_the_cell_μB": {"clean": 41.45, "with_it": 40.12}, "largest_move_of_a_slab_atom_Å": 0.23, "wavenumbers_cm-1": "209i 50 134 137 200 310 367 497 692 1152 1352 1362 2752 2930 2998", "structure_Å": "C1 0.00 0.00 2.22; H2 0.09 1.10 2.04; H3 -0.92 -0.13 2.81; H4 0.88 -0.25 2.84; Si5 -0.05 -2.28 1.72; Ni(s) -0.05 -0.53 0.23; Ni(s) -1.36 -2.74 0.01; Ni(s) 1.25 -2.74 0.01"}}, "run_times": ["a search for a fragment's poses with the learned potential PET-MAD (69 atoms): 186 s on 16 vCPUs (Intel Xeon).", "a search for a step's saddles with the learned potential PET-MAD (69 atoms): 1,159 s on 16 vCPUs (Intel Xeon).", "rev-vdW-DF2 search for a saddle and its ends in our DFT code, with the learned potential PET-MAD choosing the steps, 2 runs (69 atoms): 974 to 1,448 s each on 16 vCPUs (AMD EPYC, Intel Xeon).", "rev-vdW-DF2 relaxation of a slab in our DFT code (64 atoms): 78 s on 16 vCPUs (AMD EPYC).", "rev-vdW-DF2 single point on a slab in our DFT code, with a search for lower electronic states, 3 runs (64 to 69 atoms): 145 to 192 s each on 16 vCPUs (AMD EPYC, Intel Xeon).", "r²SCAN+rVV10 single point on a slab in our DFT code, with a search for lower electronic states, 2 runs (64 to 69 atoms): 433 to 550 s each on 16 vCPUs (AMD EPYC, Intel Xeon).", "optB88-vdW single point on a slab in our DFT code, with a search for lower electronic states, 2 runs (64 to 69 atoms): 158 to 191 s each on 16 vCPUs (AMD EPYC).", "RPBE single point on a slab in our DFT code, with a search for lower electronic states, 2 runs (64 to 69 atoms): 188 to 316 s each on 16 vCPUs (AMD EPYC, Intel Xeon).", "searches for saddles and their ends with a learned potential, and not DFT (69 atoms): 23 s on one shared H100.", "rev-vdW-DF2 force constants of an adsorbate by finite differences in our DFT code (69 atoms): 830 s on 16 vCPUs (AMD EPYC)."]}